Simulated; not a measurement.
{"formula": "SrNiSi2", "space_group": "Cmcm", "property": "relaxed structure and formation energy", "method": {"name": "r²SCAN", "program": "dft", "known_error": "On alloys and other crystals with few anions or none in our tests, it missed measured formation enthalpies by 0.05 eV per atom and volumes by 1.5% on average. Its competing phases and elements may have used any of our builds. Put on one zero, their energies agreed within 0.13 meV per atom in nine of ten, but about one magnetic run in fifty ended in another state."}, "notes": ["A learned potential took the relaxation's first steps, and DFT finished it. No distortion of lower symmetry was looked for, except any that an order of spins or orbitals brings, so the crystal may be unstable against one.", "The hull is built from a list of measured and predicted phases of these elements, in the same method. Most of those were relaxed by a learned potential and then loosely by DFT, which in a few left the potential's cell as it was.", "In our tests the cohesive energies of 22 transition metals missed by 0.4 eV per atom on average, and a compound carries its elements' errors in proportion.", "The states at the Fermi level are averaged over about 0.1 eV.", "A label such as Si1 counts that element's sites, in the structure's order.", "The formation energy is relative to fcc Sr (ferromagnetic in r²SCAN, unlike the real metal; the moments lower that metal by about 8 meV per Sr atom), ferromagnetic fcc Ni and diamond Si."], "structure": {"cell": {"a": 4.288, "b": 16.931, "c": 4.023}, "sites": [["Sr", "4c", 0, 0.1076, 0.25], ["Ni", "4c", 0, 0.3187, 0.25], ["Si", "4c", 0, 0.4588, 0.25], ["Si", "4c", 0, 0.7497, 0.25]], "relaxed_in": "r²SCAN", "before_relaxation": {"source": "a calculated one from the Alexandria database", "space_group": "Cmcm", "cell": {"a": 4.299, "b": 17.07, "c": 4.036}, "sites": [["Sr", "4c", 0, 0.1076, 0.25], ["Ni", "4c", 0, 0.3192, 0.25], ["Si", "4c", 0, 0.4588, 0.25], ["Si", "4c", 0, 0.7497, 0.25]]}}, "values": {"formation_energy_eV_per_atom": -0.521, "energy_above_hull_meV_per_atom": 53, "cohesive_energy_eV_per_atom": 4.47, "band_gap_eV": 0.0, "states_at_fermi_level_per_eV_per_atom": 0.45, "unenhanced_sommerfeld_coefficient_mJ_per_K2_per_mol_of_atoms": 1.06, "density_g_per_cm3": 4.61, "volume_Å3_per_atom": 18.25, "magnetic_order": "none", "dimensions_of_bonding": 3, "is_polar": false, "nearest_neighbours_Å": {"Ni–Si": 2.32, "Sr–Si": 3.14}, "neighbours": {"Sr": "10 Si at 3.14 to 3.31 Å and 4 Ni at 3.19 Å", "Ni": "5 Si (2 at 2.32, 1 at 2.37 and 2 at 2.44 Å) and 4 Sr at 3.19 Å", "Si1": "1 Ni at 2.37 Å, 2 Si at 2.45 Å and 6 Sr (4 at 3.15 and 2 at 3.31 Å)", "Si2": "4 Ni (2 at 2.32 and 2 at 2.44 Å), 4 Si at 2.94 Å and 4 Sr (2 at 3.14 and 2 at 3.22 Å)"}, "shortest_distances_of_other_pairs_Å": {"Ni–Ni": 3.75}, "lowest_mixture_of_other_formulas": [{"formula": "Sr2NiSi3", "space_group": "Fmmm", "share_of_atoms": 0.75, "formation_energy_eV_per_atom": -0.56, "structure_is_from": "Alexandria"}, {"formula": "NiSi", "space_group": "Pnma", "share_of_atoms": 0.25, "formation_energy_eV_per_atom": -0.475, "structure_is_from": "the Materials Project"}], "energy_above_that_mixture_meV_per_atom": 18}, "notes_on_the_results": {"notes": ["The crystal lies 53 meV per atom above another structure of this formula, one from Alexandria in space group R-3m. That structure has a formation energy of −0.574 eV per atom and 18.9 Å³ per atom, and is listed with 4 atoms in its primitive cell. On its own mesh of k-points, that structure's gap is zero in r²SCAN.", "The relaxed crystal is itself among the listed phases, one built by analogy with a form of SrNiGe₂.", "No lower state came from starting with parallel or opposed spins."]}, "run_times": {"relaxation_and_ground_state": ["The learned potential PET-OMat, first guess at the structure, which DFT may not use (8 atoms): 9 s on 4 vCPUs (AMD EPYC).", "r²SCAN single point, 8 runs (8 atoms): from 9 s (280 k-points, light settings) to 30 s (280 k-points, spin-polarised, light settings) on 4 vCPUs (Intel Xeon), summing to 2.5 min.", "r²SCAN single point, 4 runs (16 atoms, spin-polarised, light settings): from 7 s to 24 s (both of those: 144 k-points) on 16 vCPUs, summing to 52 s.", "r²SCAN relaxation (8 atoms, 270 k-points, 5 steps): 6 s on 16 vCPUs (AMD EPYC).", "r²SCAN single point with band energies (8 atoms, 320 k-points, bands at 262 k-points): 8 s on 16 vCPUs (Intel Xeon).", "Together these used 28 vCPU-minutes."]}}